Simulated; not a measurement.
{"formula": "CaMg2Au6", "space_group": "Immm", "property": "optical response and colour of a metal", "method": {"name": "r²SCAN", "program": "dft", "known_error": "In our tests on 21 metals, its reflectance near 633 nm missed the measured one by 4 percentage points in the median, but by 19 to 28 in copper, TiN and AuAl₂, and in an earlier test by 38 in VN."}, "notes": ["The spectrum is that of independent particles, without local fields or spin–orbit coupling. The free electrons' damping isn't calculated, but taken as 0.1 eV. The transitions between bands are smeared by 0.1 eV, and their lifetimes, which would smooth peaks and dips, are left out.", "A reflectance is a flat surface's at normal incidence, and the colour is that of its mirror reflection in daylight. They and ε are means over polarisations. The film is free-standing and has that mean ε, and the sunlight is AM1.5G. The sphere is far smaller than the wavelength, and a value for a range is a mean over photon energy.", "r²SCAN puts the filled d bands of Au too high, so any transitions from them begin too low, in a true metal by some tenths of an eV.", "The lowest plasmon is taken as the first energy at which ε₁ rises through zero with an ε₂ under 2, or under 5 if that zero is sharp. The strongest peak of energy loss can lie far higher. Over 8 eV ε₁ often grazes zero, so the plasmon can be many eV wide, and another zero could have counted. Its energy hasn't been tested against measurement."], "structure": {"cell": {"a": 3.378, "b": 7.633, "c": 13.977}, "sites": [["Ca", "2a", 0, 0, 0], ["Mg", "4j", 0.5, 0, 0.3571], ["Au", "4h", 0, 0.1754, 0.5], ["Au", "8l", 0, 0.3171, 0.3223]], "relaxed_in": "r²SCAN", "starting_structure": "a calculated one from the Alexandria database"}, "values": {"unscreened_plasma_energy_of_free_electrons_eV": 5.88, "least_unscreened_plasma_energy_over_polarisations_eV": 4.81, "polarisation_of_plasmon_and_onset": "along b", "lowest_plasmon_eV": 8.72, "interband_onset_eV": null, "reflectance_percent": {"450 nm": 62, "550 nm": 70, "633 nm": 69, "650 nm": 70}, "permittivity_at_633_nm": {"ε1": -11, "ε2": 14}, "interband_ε2": {"0.5 eV": 69, "0.75 eV": 35, "1 eV": 27, "1.25 eV": 25, "1.5 eV": 20, "2 eV": 14, "3 eV": 5.5, "5 eV": 4.3}, "plasmonic_quality_−ε1/ε2_at_633_nm": 0.77, "colour_CIELAB": {"L*": 87, "a*": -3, "b*": 6, "C*": 7}, "sunlight_absorbed_by_an_opaque_piece_percent": 29, "daylight_through_a_10_nm_film_percent": 31, "width_of_hyperbolic_range_eV": 0.0, "absorption_of_a_small_sphere_in_water_um2_per_um3": {"400 to 700 nm": 28, "700 to 1350 nm": 4.0}, "mean_interband_ε2_from_800_to_2500_nm": 32}, "ground_state": {"method": "r²SCAN", "program": "dft", "energy_above_hull_meV_per_atom": 93, "magnetic_order": "none"}, "notes_on_the_results": {"notes": ["The free electrons' plasma energy is 5.88 eV (4.8 along a, 6.5 along b and 6.3 along c). The plasmon is given for light polarised along b, where the crystal conducts best. That polarisation's ε₁ first rises through zero at 3.46 eV, but with an ε₂ of 5.2 that is too damped to count as a plasmon. The lowest zero that is sharp, or has little loss, is the plasmon at 8.72 eV.", "For light polarised along b, the ε₂ of the transitions between bands is already over 1 at 0.3 eV, the lowest energy that is looked at, so no onset is given. A clear window, in which it stays under 1 just above the plasmon, is looked for only where the plasmon lies under 5 eV.", "At 633 nm, by axis, ε is −4.5 + 21i along a, −12 + 13i along b and −17 + 9.6i along c. Depending on the polarisation, it reflects 59% along a, 69% along b and 81% along c, a contrast of 22 points.", "The absorption of a small sphere of it in water has no strong, clear peak between 0.5 and 5 eV, but rises to 94 μm² per μm³ by 5 eV. The sphere's plasmon needs ε₁ near −3.5 and a small ε₂.", "From 3.46 eV to 3.93 eV, ε₁ is negative for one polarisation and positive for another, and that is the widest of several such stretches. But to count as hyperbolic it has to be larger in size than ε₂ in both, and no such range is 0.05 eV wide. Within that stretch it comes nearest at 3.69 eV, where ε is −2.8 + 5.6i along a, 0.78 + 6.4i along b and −0.88 + 6.6i along c."]}, "run_times": {"this_property": ["r²SCAN single point with independent-particle optics (9 atoms, 400 k-points, 131 bands, k·p interpolation between the k-points): 3.1 min on 4 vCPUs (Intel Xeon)."]}}